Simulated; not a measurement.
{"formula": "InF3", "space_group": "R-3c", "property": "relaxed structure and ground state", "method": {"name": "AM05", "program": "VASP 6.6.1", "in_general": "The crystal is relaxed with density functional theory in VASP, a plane-wave PAW code, using AM05, a GGA functional, with spin. DFT starts from a learned potential's guess (PET-MAD or PET-OMat) where that lies near the starting structure, and from the starting structure too where the guess goes far. A few collinear magnetic orders are tried wherever a moment survives, and the relaxation keeps the starting symmetry unless such an order lowers it. All this is at 0 K, for perfectly ordered crystals, without zero-point energy, spin–orbit coupling, a Hubbard U or long-range dispersion forces. VASP gives the energies, forces and stresses, and our own optimiser moves the atoms and the cell, with the stress corrected for the finite cutoff."}, "structure": {"cell": {"a": 5.585, "c": 14.399}, "sites": [["In", "6b", 0, 0, 0], ["F", "18e", 0.4033, 0, 0.25]], "relaxed_in": "AM05", "starting_structure": "a measured one from the Crystallography Open Database", "before_relaxation": {"space_group": "R-3c", "cell": {"a": 5.41, "c": 14.377}, "sites": [["In", "6b", 0, 0, 0], ["F", "18e", 0.3916, 0, 0.25]]}}, "values": {"volume_Å3_per_atom": 16.21, "density_g_per_cm3": 4.4, "band_gap_eV": 4.17, "least_direct_gap_eV": 4.17, "magnetic_order": "none"}, "measured": ["Measured at an unlisted temperature: a = 5.410 Å and c = 14.377 Å (Hoppe and Kissel, Journal of Fluorine Chemistry 24, 327, 1984; COD 1535574). The relaxed volume is 6.7% larger. In the measured cell, the relaxed fractional coordinates put every atom within 0.07 Å of its measured place."], "notes_on_the_results": {"notes": ["Relaxed InF₃: space group R-3c, 8 atoms in the primitive cell, 16.21 Å³ per atom, 4.40 g/cm³", "Neighbours: In has 6 F at 2.08 Å [InF₆ octahedron]. F has 2 In at 2.08 Å (150° apart).", "DFT ends in this structure both from the starting structure and from a learned potential's guess.", "Elemental F couldn't be calculated in AM05, so there is no formation energy.", "Magnetism: no moments survive from a start with parallel spins.", "Band gap (AM05): 4.17 eV, direct, at Γ. The valence bands are as high at the zone-boundary point k = (0, 0.5, 1), to within 0.01 eV. Here k is in the reciprocal axes of the conventional cell."]}, "run_times": {"this_calculation": ["VASP, AM05 single point, 3 runs (8 atoms): from 20 s to 7.9 min (both of those: 50 k-points, spin-polarised, light settings) on 16 vCPUs, summing to 15 min.", "The learned potential PET-OMat, finite-difference Hessian to precondition DFT's relaxation, 3 runs (8 atoms): 11 to 12 s each on 4 vCPUs (AMD EPYC), summing to 34 s.", "VASP, AM05 relaxation, 3 runs (8 atoms): from 8.2 min (50 k-points, 3 steps) to 14 min (3×3×3 k-mesh, 7 steps) on 16 vCPUs, summing to 33 min.", "VASP, AM05 single point with band energies (8 atoms, 4×4×4 k-mesh, bands at 69 k-points): 3.6 min on 16 vCPUs (AMD EPYC).", "Together these used 14 vCPU-hours."]}}